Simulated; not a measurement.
{"formula": "NaMg4Pd5", "space_group": "P4/mmm", "property": "Bader charges", "method": {"name": "r²SCAN, with Bader's analysis of the density", "program": "our DFT code", "known_error": "In our tests on over 100 crystals, our DFT code's and VASP's mean charges of an element differed by 0.01 e in the median, and by about 0.3 e at most, in perchlorates, where our DFT code's match a calculation with all the electrons."}, "notes": ["Sites are numbered by element in the order of the structure's list, and are given only where an element's atoms differ by 0.05 e or more.", "A Bader charge is not an oxidation state: in a salt it's usually smaller, and in an alloy it also counts how the atoms share the space.", "Our own script averages the atoms' charges, and gives any maximum of the density on a bond between two like atoms of a non-metal or metalloid to those atoms.", "Electrons between the atoms, as in an electride, count as an atom's unless the density has a maximum there."], "values": {"mean_charges_e": {"Na": 0.76, "Mg": 1.58, "Pd": -1.42}, "charges_of_unlike_sites_e": {"Pd1": -1.56, "Pd2": -1.24, "Pd3": -1.52}, "mean_basin_volumes_Å3": {"Na": 9.1, "Mg": 5.5, "Pd": 26.3}}, "structure": {"cell": {"a": 3.05, "c": 17.471}, "sites": [["Na", "1a", 0, 0, 0], ["Mg", "2g", 0, 0, 0.2105], ["Mg", "2g", 0, 0, 0.4037], ["Pd", "1d", 0.5, 0.5, 0.5], ["Pd", "2h", 0.5, 0.5, 0.121], ["Pd", "2h", 0.5, 0.5, 0.3085]], "relaxed_in": "r²SCAN", "starting_structure": "a calculated one from the Alexandria database"}, "ground_state": {"method": "r²SCAN", "program": "our DFT code", "energy_above_hull_meV_per_atom": 19, "magnetic_order": "none"}, "run_times": {"this_property": ["Our DFT code, r²SCAN single point with Bader charges (10 atoms, 512 k-points): 32 s on 4 vCPUs (Intel Xeon)."]}}